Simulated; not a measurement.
{"series": "The Σ3 (55-7)/(-1-13)[1-10] asymmetric tilt boundary in fcc crystals", "what_changes": "the crystal", "about": "These values are gathered from the members' own records, and the series may have further members that aren't given here. A pair of members is compared in the methods that have both. The methods disagree on it if two put it in opposite orders, each by more than any stated margin, and it's otherwise too close to tell if one is within that margin. Signs are counted likewise. A percentage is null where the mean size is within the margin. Agreement between methods doesn't show that they're right.", "quantities": [{"quantity": "the boundary's energy, in J/m²", "methods_and_checks": [{"for": ["Ag", "Al", "Au", "Cu", "Ir", "Rh"], "about": "DFT at 0 K in the DFT code, on the lowest form that a search with potentials found, but for any that was set aside. r²SCAN relaxed it, and PBEsol and RPBE are single points, scaled to their own bulk volumes. The parted faces keep the boundary's repeat, with no larger reconstruction, and may keep part of the boundary. This sort missed its lab check, of clean boundaries in metals. The median of three of our higher-energy boundaries stood for a polycrystal. The energies were measured hot, and ours are at 0 K. Works of separation are unchecked."}, {"for": ["Co", "Ni", "Pd", "Pt"], "about": "DFT at 0 K in the DFT code, on the lowest form that a search with potentials found, but for any that was set aside. The parted faces keep the boundary's repeat, with no larger reconstruction, and may keep part of the boundary. This sort missed its lab check, of clean boundaries in metals. The median of three of our higher-energy boundaries stood for a polycrystal. The energies were measured hot, and ours are at 0 K. Works of separation are unchecked."}], "members": [{"member": "Ag", "note": "With all its atoms free, the cleaved cell's thin grains or its second boundary changed, and r²SCAN's work of separation was 1.56 J/m². So the half of it around that boundary was held, which can leave the work a few per cent high. The grains are distorted even in their middles (an atom's neighbours lie up to 0.15 Å from their places), so the two boundaries interact. ", "r²SCAN": 0.374, "PBEsol": 0.449, "RPBE": 0.298}, {"member": "Al", "note": "A lower candidate was set aside, since its grains had distorted to their middles or its relaxation hadn't ended.", "r²SCAN": 0.518, "PBEsol": 0.42, "RPBE": 0.375}, {"member": "Au", "note": "A lower candidate was set aside, since its grains had distorted to their middles or its relaxation hadn't ended. The grains are distorted even in their middles (an atom's neighbours lie up to 0.15 Å from their places), so the two boundaries interact. ", "r²SCAN": 0.27, "PBEsol": 0.379, "RPBE": 0.223}, {"member": "Co"}, {"member": "Cu", "note": "The grains are distorted even in their middles (an atom's neighbours lie up to 0.14 Å from their places), so the two boundaries interact. ", "r²SCAN": 0.655, "PBEsol": 0.676, "RPBE": 0.53}, {"member": "Ir", "r²SCAN": 1.4, "PBEsol": 1.525, "RPBE": 1.286}, {"member": "Ni"}, {"member": "Pd"}, {"member": "Pt"}, {"member": "Rh", "r²SCAN": 1.236, "PBEsol": 1.369, "RPBE": 1.116}]}, {"quantity": "the work of separation, in J/m²", "methods_and_checks": [{"for": ["Ag", "Al", "Au", "Cu", "Ir", "Rh"], "about": "DFT at 0 K in the DFT code, on the lowest form that a search with potentials found, but for any that was set aside. r²SCAN relaxed it, and PBEsol and RPBE are single points, scaled to their own bulk volumes. The parted faces keep the boundary's repeat, with no larger reconstruction, and may keep part of the boundary. This sort missed its lab check, of clean boundaries in metals. The median of three of our higher-energy boundaries stood for a polycrystal. The energies were measured hot, and ours are at 0 K. Works of separation are unchecked."}, {"for": ["Co", "Ni", "Pd", "Pt"], "about": "DFT at 0 K in the DFT code, on the lowest form that a search with potentials found, but for any that was set aside. The parted faces keep the boundary's repeat, with no larger reconstruction, and may keep part of the boundary. This sort missed its lab check, of clean boundaries in metals. The median of three of our higher-energy boundaries stood for a polycrystal. The energies were measured hot, and ours are at 0 K. Works of separation are unchecked."}], "members": [{"member": "Ag", "note": "With all its atoms free, the cleaved cell's thin grains or its second boundary changed, and r²SCAN's work of separation was 1.56 J/m². So the half of it around that boundary was held, which can leave the work a few per cent high. The grains are distorted even in their middles (an atom's neighbours lie up to 0.15 Å from their places), so the two boundaries interact. ", "r²SCAN": 1.7, "PBEsol": 1.85, "RPBE": 0.98}, {"member": "Al", "note": "A lower candidate was set aside, since its grains had distorted to their middles or its relaxation hadn't ended.", "r²SCAN": 1.59, "PBEsol": 1.76, "RPBE": 1.32}, {"member": "Au", "note": "A lower candidate was set aside, since its grains had distorted to their middles or its relaxation hadn't ended. The grains are distorted even in their middles (an atom's neighbours lie up to 0.15 Å from their places), so the two boundaries interact. ", "r²SCAN": 1.63, "PBEsol": 1.85, "RPBE": 0.91}, {"member": "Co"}, {"member": "Cu", "note": "The grains are distorted even in their middles (an atom's neighbours lie up to 0.14 Å from their places), so the two boundaries interact. ", "r²SCAN": 2.9, "PBEsol": 3.05, "RPBE": 2.04}, {"member": "Ir", "r²SCAN": 4.53, "PBEsol": 4.77, "RPBE": 3.65}, {"member": "Ni"}, {"member": "Pd"}, {"member": "Pt"}, {"member": "Rh", "r²SCAN": 3.95, "PBEsol": 4.24, "RPBE": 3.08}]}, {"quantity": "the excess volume, in Å³/Å²", "methods_and_checks": [{"for": ["Ag", "Al", "Au", "Cu", "Ir", "Rh"], "about": "DFT at 0 K in the DFT code, on the lowest form that a search with potentials found, but for any that was set aside. r²SCAN relaxed it, and PBEsol and RPBE are single points, scaled to their own bulk volumes. The parted faces keep the boundary's repeat, with no larger reconstruction, and may keep part of the boundary. This sort missed its lab check, of clean boundaries in metals. The median of three of our higher-energy boundaries stood for a polycrystal. The energies were measured hot, and ours are at 0 K. Works of separation are unchecked."}, {"for": ["Co", "Ni", "Pd", "Pt"], "about": "DFT at 0 K in the DFT code, on the lowest form that a search with potentials found, but for any that was set aside. The parted faces keep the boundary's repeat, with no larger reconstruction, and may keep part of the boundary. This sort missed its lab check, of clean boundaries in metals. The median of three of our higher-energy boundaries stood for a polycrystal. The energies were measured hot, and ours are at 0 K. Works of separation are unchecked."}], "members": [{"member": "Ag", "note": "With all its atoms free, the cleaved cell's thin grains or its second boundary changed, and r²SCAN's work of separation was 1.56 J/m². So the half of it around that boundary was held, which can leave the work a few per cent high. The grains are distorted even in their middles (an atom's neighbours lie up to 0.15 Å from their places), so the two boundaries interact. ", "r²SCAN": 0.22}, {"member": "Al", "note": "A lower candidate was set aside, since its grains had distorted to their middles or its relaxation hadn't ended.", "r²SCAN": 0.31}, {"member": "Au", "note": "A lower candidate was set aside, since its grains had distorted to their middles or its relaxation hadn't ended. The grains are distorted even in their middles (an atom's neighbours lie up to 0.15 Å from their places), so the two boundaries interact. ", "r²SCAN": 0.26}, {"member": "Co"}, {"member": "Cu", "note": "The grains are distorted even in their middles (an atom's neighbours lie up to 0.14 Å from their places), so the two boundaries interact. ", "r²SCAN": 0.19}, {"member": "Ir", "r²SCAN": 0.23}, {"member": "Ni"}, {"member": "Pd"}, {"member": "Pt"}, {"member": "Rh", "r²SCAN": 0.22}]}]}